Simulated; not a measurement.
{"formula": "Y4Bi3Se", "space_group": "Cmmm", "property": "optical response and colour of a metal", "method": {"name": "r²SCAN+rVV10", "program": "dft", "known_error": "In our tests on 21 metals, its reflectance near 633 nm missed the measured one by 4 percentage points in the median, but by 19 to 28 in copper, TiN and AuAl₂, and in an earlier test by 38 in VN."}, "notes": ["The spectrum is that of independent particles, without local fields or spin–orbit coupling. The free electrons' damping isn't calculated, but taken as 0.1 eV. The transitions between bands are smeared by 0.1 eV, and their lifetimes, which would smooth peaks and dips, are left out.", "A reflectance is a flat surface's at normal incidence, and the colour is that of its mirror reflection in daylight. They and ε are means over polarisations. The film is free-standing and has that mean ε, and the sunlight is AM1.5G. The sphere is far smaller than the wavelength, and a value for a range is a mean over photon energy.", "The lowest plasmon is taken as the first energy at which ε₁ rises through zero with an ε₂ under 2, or under 5 if that zero is sharp. The strongest peak of energy loss can lie far higher. Over 8 eV ε₁ often grazes zero, so the plasmon can be many eV wide, and another zero could have counted. Its energy hasn't been tested against measurement."], "values": {"unscreened_plasma_energy_of_free_electrons_eV": 3.42, "least_unscreened_plasma_energy_over_polarisations_eV": 3.37, "polarisation_of_plasmon_and_onset": "none, as they are those of the mean ε", "lowest_plasmon_eV": 15.17, "interband_onset_eV": null, "reflectance_percent": {"450 nm": 39, "550 nm": 38, "633 nm": 37, "650 nm": 37}, "permittivity_at_633_nm": {"ε1": 10, "ε2": 10}, "interband_ε2": {"0.5 eV": 2.3, "0.75 eV": 1.2, "1 eV": 3.1, "1.25 eV": 6.2, "1.5 eV": 7.0, "2 eV": 10, "3 eV": 12, "5 eV": 9.2}, "colour_CIELAB": {"L*": 68, "a*": 1, "b*": -1, "C*": 2}, "sunlight_absorbed_by_an_opaque_piece_percent": 62, "daylight_through_a_10_nm_film_percent": 37, "width_of_hyperbolic_range_eV": 0.0, "absorption_of_a_small_sphere_in_water_um2_per_um3": {"400 to 700 nm": 11, "700 to 1350 nm": 5.3}, "mean_interband_ε2_from_800_to_2500_nm": 3.8}, "structure": {"cell": {"a": 8.715, "b": 12.333, "c": 4.363}, "sites": [["Y", "4g", 0.2426, 0, 0], ["Y", "4j", 0, 0.2456, 0.5], ["Bi", "2c", 0.5, 0, 0.5], ["Bi", "4e", 0.25, 0.25, 0], ["Se", "2d", 0, 0, 0.5]], "relaxed_in": "r²SCAN+rVV10", "starting_structure": "a calculated one from the Alexandria database"}, "ground_state": {"method": "r²SCAN+rVV10", "program": "dft", "energy_above_hull_meV_per_atom": 19, "magnetic_order": "none"}, "notes_on_the_results": {"notes": ["The free electrons' plasma energy is 3.42 eV (3.4 along a, 3.4 along b and 3.5 along c). The mean ε₁ first rises through zero at 0.86 eV, but with an ε₂ of 3.8 that is too damped to count as a plasmon. With such a loss a zero counts only if its width is under a fifth of its energy, and this one's width is 0.18 eV, which depends on the assumed damping. The lowest zero that is sharp, or has little loss, is the plasmon at 15.17 eV. By axis, the lowest plasmons are: 0.85 eV along a, none under 8 eV (a zero at 0.90 eV is too damped) along b and 0.85 eV along c.", "Up to 8 eV, the mean ε₂ of the transitions between bands has a local peak of 12 at 3.0 eV. It is already over 1 at 0.3 eV, the lowest energy that is looked at, so no onset is given. A clear window, in which it stays under 1 just above the plasmon, is looked for only where the plasmon lies under 5 eV.", "Between 0.5 and 5 eV, a small sphere of it in water absorbs with its most prominent peak at 0.79 eV, where its cross-section for each volume is 23 μm² per μm³ and ε is −3.2 + 3.4i for the polarisation that absorbs most. By 5 eV that cross-section has risen further, to 51. The sphere's plasmon needs ε₁ near −3.5 and a small ε₂.", "From 4.81 eV to 5.17 eV, ε₁ is negative for one polarisation and positive for another. But to count as hyperbolic it has to be larger in size than ε₂ in both, and no such range is 0.05 eV wide. Within that stretch it comes nearest at 5.04 eV, where ε is −0.80 + 9.0i along a, 0.59 + 9.3i along b and −0.09 + 9.2i along c."]}, "run_times": {"this_property": ["r²SCAN+rVV10 single point with independent-particle optics (8 atoms, 250 k-points, 138 bands, k·p interpolation between the k-points): 90 s on 4 vCPUs (AMD EPYC)."]}}